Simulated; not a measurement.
{"formula": "CaNi4GeP2", "space_group": "P4/mmm", "property": "plasma frequency and Fermi velocity", "method": {"name": "r²SCAN", "program": "The DFT code and BoltzTraP2 26.3.1", "known_error": "In our tests on 28 metals, its plasma frequencies missed the measured ones by 13% in the median and were mostly too high, most of all in the magnets Fe and FeSn, at 1.7 and 2.6 times the measured."}, "notes": ["BoltzTraP2 interpolated the bands from 192 irreducible k-points. The sums over the Fermi surface are at 300 K, without spin–orbit coupling. The plasma frequency is Drude's, unscreened. All electrons are taken to have one mean free path λ, which isn't calculated. Correlations that make electrons heavier are left out."], "values": {"plasma_frequency_eV": 4.35, "rms_fermi_velocity_1e5_m_per_s": 4.33, "resistivity_times_mean_free_path_1e-16_ohm_m2": 11.5, "lowest_plasma_frequency_eV": 3.33, "highest_plasma_frequency_eV": 4.79, "resistivity_times_mean_free_path_along_best_axis_1e-16_ohm_m2": 9.62, "resistivity_times_mean_free_path_along_worst_axis_1e-16_ohm_m2": 18.8}, "structure": {"cell": {"a": 3.888, "c": 7.276}, "sites": [["Ca", "1a", 0, 0, 0], ["Ni", "4i", 0, 0.5, 0.3128], ["Ge", "1b", 0, 0, 0.5], ["P", "2h", 0.5, 0.5, 0.161]], "relaxed_in": "r²SCAN", "starting_structure": "a calculated one from the Alexandria database"}, "ground_state": {"method": "r²SCAN", "program": "dft", "energy_above_hull_meV_per_atom": 57, "magnetic_order": "none"}, "notes_on_the_results": {"notes": ["The plasma frequency is 4.79 eV in the ab plane and 3.33 along c, with a root mean square of 4.35. On their own k-mesh, these sums have 0.53 states per eV and atom at the Fermi level.", "The resistivity times λ is 9.62 × 10⁻¹⁶ Ω m² in the ab plane and 18.8 along c, with a harmonic mean of 11.5."]}, "run_times": {"this_property": ["r²SCAN single point with band energies, 2 runs (8 atoms, 392 k-points): 17 s (bands at 75 k-points) and 19 s (bands at 192 k-points) on 4 vCPUs (AMD EPYC).", "r²SCAN single point with band energies (8 atoms, 392 k-points, bands at 320 k-points): 12 s on 16 vCPUs (AMD EPYC).", "BoltzTraP2, band interpolation and Boltzmann transport, 2 runs (8 atoms): 4 s (5 bands, 75 irreducible k-points) and 5 s (6 bands, 192 irreducible k-points) on 4 vCPUs (AMD EPYC).", "Together these used 6.2 vCPU-minutes."]}}